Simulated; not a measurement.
{"formula": "CuC8H16S4I", "space_group": "I4", "property": "band gap", "method": {"name": "HSE06, without phonons or spin–orbit coupling, but for the values that name the coupling", "program": "dft", "known_error": ""}, "notes": ["HSE06's band edges were sought on its k-mesh, at points where the ground state's bands lie at or near their edges, and where its own levels pointed to a narrower gap. So a place that symmetry doesn't fix is usually taken from those bands, and is only rough.", "The change that spin–orbit coupling makes to the gap is from HSE06 made self-consistent with it.", "Coordinates of k are in the reciprocal axes of the conventional cell.", "The remaining notes are on the crystal's structure and ground state.", "r²SCAN binds monovalent Cu in halides too weakly against divalent Cu and the metal, by 0.3 to 0.5 eV for each Cu atom in our tests against measurement. So it makes the real CuCl, CuBr and CuI unstable, and halides with less Cu too stable."], "values": {"band_gap_eV": 3.91, "gap_type": "indirect", "valence_top_at": "zone-boundary point k = (0.5, 0.5, 0)", "conduction_bottom_at": "near k = (0, 0, 0.48)", "least_direct_gap_eV": 3.97, "least_direct_gap_at": "near k = (0, 0, 0.52)", "band_gap_with_spin_orbit_eV": 3.9, "least_direct_gap_with_spin_orbit_eV": 3.96}, "structure": {"cell": {"a": 8.807, "c": 8.234}, "sites": [["Cu", "2a", 0, 0, -0.0121], ["C", "8c", 0.1097, 0.3145, 0.7823], ["C", "8c", 0.1836, 0.7939, 0.7209], ["H", "8c", 0.0776, 0.3869, 0.6802], ["H", "8c", 0.1169, 0.8539, 0.6291], ["H", "8c", 0.115, 0.6742, 0.3668], ["H", "8c", 0.1897, 0.2696, 0.1685], ["S", "8c", 0.0608, 0.7419, 0.8891], ["I", "2a", 0, 0, 0.3061]], "relaxed_in": "r²SCAN+rVV10", "starting_structure": "a measured one from the Crystallography Open Database"}, "ground_state": {"method": "r²SCAN+rVV10", "program": "dft", "energy_above_hull_meV_per_atom": 68, "band_gap_eV": 2.61, "band_gap_with_spin_orbit_eV": 2.6, "magnetic_order": "none"}, "run_times": {"this_property": ["HSE06 single point with band energies, 2 runs (30 atoms): 16 s (16 k-points, bands at 2 k-points) and 28 s (3×3×3 k-mesh, bands at 8 k-points) on 16 vCPUs (AMD EPYC).", "HSE06+SOC single point with band energies (30 atoms, 16 k-points, bands at 2 k-points): 2.5 min on 16 vCPUs (AMD EPYC).", "Together these used 52 vCPU-minutes."]}}